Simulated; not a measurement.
{"title": "Selective deposition: the packing of a layer of SiMe₂(NMe₂)₂ [bis(dimethylamino)dimethylsilane] on bare Co(0001)", "series": [{"series": "Selective deposition: a layer of SiMe₂(NMe₂)₂ [bis(dimethylamino)dimethylsilane] on each surface", "what_changes": "the surface"}, {"series": "Selective deposition: a layer of each inhibitor on bare Co(0001)", "what_changes": "the inhibitor"}], "layer": "a layer of SiC₆H₁₇N₂ from SiMe₂(NMe₂)₂, held by C–Co and N–Co bonds", "equation": "SiMe₂(NMe₂)₂ → SiC₆H₁₇N₂* + ½ H₂", "notation": "A star marks what is bound to the surface.", "method": {"slab": "The slab was cut from the bulk crystal, with 4 atomic layers. The lowest 2 are held at the bulk's places. Its pattern was then repeated in a wider cell. For this record DFT relaxed all but the 56 held atoms of the slab's 112 (Co₁₁₂), in a periodic cell of 13.03 by 13.03 Å at 120° (1.47 nm²) that is 25 Å high.", "dft": "Plane-wave PAW DFT, with a cutoff of 510 eV (around which the plane waves fade out), a 2×2 mesh of k-points shifted from Γ by 0.5 and 0.5 of a step, Gaussian smearing of 0.2 eV and a dipole correction. Each gas is one molecule in a box, at the same cutoff. Structures were converged on r²SCAN+rVV10's own forces, nearly always to 0.04 eV/Å, and to 0.1 unless a doubt says otherwise, by our optimiser, in which a learned potential only chooses the next point. Each energy is then a single point with a search for lower electronic states, magnetic ones included. That search keeps the slab's magnetic order.", "form": "Its form is the product of a first reaction on the clean face: scission of one of its C–H bonds. Our rule on r²SCAN+rVV10's rates picked it as the likeliest to last, of the forms that were calculated. The hydrogen that it leaves on the face is taken to go as H₂, with no barrier calculated. The fragment may well go on to lose more, which this layer leaves out.", "search": "Molecules were added one at a time, from 213 starts in all, which the potential PET-MAD (PET-MAD-S 1.6, learned from r²SCAN without spin), with D3(BJ) added, relaxed and ranked. The molecules could change their sites, and evenly spaced starts were tried too. The best were also annealed from 450 K with a second learned potential. At each listed coverage DFT took a few steps from the best few of each search, and relaxed the lowest. A lower packing may exist."}, "known_errors": ["This method's transition states missed our check against measurements: r²SCAN+rVV10 put 18 of 19, mostly of small molecules on silicon and metals, lower against the gas than experiments do, and was off by 0.38 eV on average (76% of their mean size, or 3.7 decades in a rate at 250 °C), and rev-vdW-DF2 by 0.30 eV (59%). A second check judged r²SCAN+rVV10's mean errors by pass marks that we fixed beforehand. Its measurements are mostly of small molecules, and its desorptions mostly of weakly bound ones, near 200 K. The 55 free-energy barriers to desorption from metals were 22% off, mostly too high, which passes, but is no better than guessing one value for all (rev-vdW-DF2 was 30% off, mostly too low, and misses). Without Au and Ag r²SCAN+rVV10's error is 32%, which would miss. The 31 on bare oxides and graphite were 18% off, which passes (rev-vdW-DF2 was 29% off, and misses). The 20 prefactors of desorption were 1.5 decades off, mostly too high, which only just passes, but is no better than guessing one value for all. The 16 free-energy barriers to a first reaction on metals were 26% off, mostly too low, which misses (rev-vdW-DF2 was 26% off, mostly too low, and misses). The 14 free-energy barriers to a layer's decomposition on metals were 51% off, mostly too high, which misses, and is no better than guessing one value for all (rev-vdW-DF2 was 50% off, and misses). The worst was four times too high, in a perfect layer that left its fragments no free site, and 3 more layers gave no value. The 10 chances that a precursor reacts at a collision were 4.2 decades off, too high in 8, which misses, and is no better than guessing one value for all (rev-vdW-DF2 was 4.0 decades off, too high in 8, and misses). About half of those references are our estimates from the dose that saturates a face, whereas the calculation is for its best site. The 12 chances that H₂ or CH₄ reacts at a collision with a metal were 1.6 decades off, too high in 12, which passes (rev-vdW-DF2 was 1.0 decades off, too high in 10, and passes). The 43 full layers' densities were 27% off, which misses. On metals the outcome was right for 42 of 43 molecules that react on heating, and 18 of 27 that leave whole, which misses. Another 5 of its slowest cases hadn't ended. No rate was checked for a precursor of Mo, Ru or Hf, on a native oxide, or for any precursor on a layer.", "Of 30 random early layers that were searched again, twice as hard and from another seed, 28 (nine on conductors) were compared in r²SCAN+rVV10, as the other two had since been given another form. The full layer's count changed in 10 (36%), by one molecule in seven and by two in three, so its density is rough. At the same coverage the mean energy of adding moved by 0.05 eV on average (4% of its mean size), either way. The first molecule's moved by over 0.1 eV in five, and by 0.69 eV (32%) at most.", "Every molecule takes one form, that of the first on the clean face, and counts only if it lies about as close to the face as that. Later reactions, such as further bonds to the face or cross-links, are left out, as are the barriers to adding each molecule. The cell holds a whole number of molecules, so the density comes in steps of 0.68 per nm². A real layer has disorder and gaps that so small a cell can't show.", "Energies are electronic ones, extrapolated to no smearing, with no zero-point, thermal or entropy terms and no spin–orbit coupling. They hold for this slab and coverage, and the slab's size wasn't varied for this case.", "These are calculated steps on ideal slabs, and no forecast of whether or where a film grows, even where the methods agree. A rule that we built on such steps called 22 of 50 published cases of selective deposition rightly (44%), where always saying “no selectivity” gets 25."], "doubts": ["Some of these results are doubtful; see the notes after them."], "coverages": {"about": "An energy of adding is the equation's, for each molecule that was added since the row before, and is negative where that is favourable. Heights are those of each molecule's top atom above the clean face's four highest heavy atoms. The hidden share and the widest opening (a circle's diameter) are of the molecules' van der Waals spheres, seen from straight above. The spacing is the mean distance to the nearest molecule's foot. Charges are Bader's, for each molecule's largest fragment. All but the energies are r²SCAN+rVV10's.", "in_order": [{"molecules": 0, "per_nm2": 0.0, "dipole_e_Å": 0.04, "cell's_moment_muB": 200.0, "work_function_eV": 5.09}, {"molecules": 1, "per_nm2": 0.7, "is": "the full layer", "energy_of_adding_eV": {"r²SCAN+rVV10": -1.2, "rev-vdW-DF2": -0.86, "optB88-vdW": -0.88, "RPBE": 1.48}, "bonds_to_the_face": {"Si–Co": {"for_each_molecule": 1.0, "mean_Å": 2.83}, "C–Co": {"for_each_molecule": 1.0, "mean_Å": 2.04}, "N–Co": {"for_each_molecule": 2.0, "mean_Å": 2.19}}, "heights_Å": [5.2], "spacing_Å": 13.0, "hidden_share": 0.36, "widest_opening_Å": 6.7, "charge_e": -0.36, "dipole_e_Å": 1.17, "cell's_moment_muB": 200.2, "work_function_eV": 3.71}, {"molecules": 2, "per_nm2": 1.4, "is": "one more than the full layer", "bonds_to_the_face": {"C–Co": {"for_each_molecule": 2.5, "mean_Å": 2.09}, "N–Co": {"for_each_molecule": 1.5, "mean_Å": 2.2}, "Si–Co": {"for_each_molecule": 0.5, "mean_Å": 2.31}}, "heights_Å": [5.2, 5.6], "spacing_Å": 7.3, "hidden_share": 0.7, "widest_opening_Å": 5.1, "charge_e": -0.49, "dipole_e_Å": 1.52, "cell's_moment_muB": 199.7, "work_function_eV": 3.28}]}, "full_layer": {"criterion": "By our own criterion the layer is full once further molecules would each gain over 0.5 eV less than the first, on average. That is the least limit that we use.", "molecules": 1, "per_nm2": 0.7, "count_by_each_method_among_the_listed_coverages": {"r²SCAN+rVV10": 1, "rev-vdW-DF2": 2, "optB88-vdW": 2, "RPBE": 1}}, "values": [{"quantity": "the energy of adding the first molecule", "eV": {"r²SCAN+rVV10": -1.2, "rev-vdW-DF2": -0.86, "optB88-vdW": -0.88, "RPBE": 1.48}}], "notes": ["On a 3×3 mesh of k-points, r²SCAN+rVV10 moves the first molecule's energy by -0.01 eV (1%)."], "structure": {"about": "The full layer as r²SCAN+rVV10 relaxed it, in Å, without the hydrogens on carbon. The vacuum lies along +z.", "cell_in_the_plane": [[13.03, 0.0], [-6.52, 11.29]], "molecules": ["Si 11.60 2.10 14.70; C 11.82 2.36 16.55; C 12.69 3.36 13.81; C 8.89 1.46 15.05; N 9.85 2.34 14.34; C 9.50 3.72 14.73; C 11.35 -0.67 15.05; N 12.08 0.41 14.34; C 13.50 0.25 14.73"], "atoms_of_the_face_that_they_are_bonded_to": "Co -0.92 2.69 11.98; Co 9.76 1.94 12.19; Co 11.70 0.26 12.19"}, "notes_on_the_results": {"doubts": ["The layer that we call full hides 36% of the face, not counting the face's own groups, and has an opening 6.7 Å wide. Molecules in another form might fill that."]}, "run_times": ["search for a layer's packing with the learned potential PET-MAD and D3(BJ), 4 runs (138 to 216 atoms): 253 to 800 s each on 32 vCPUs (AMD EPYC, Intel Xeon).", "r²SCAN+rVV10 relaxation, with the learned potential PET-OMat choosing the steps, 2 runs (112 atoms): 290 to 357 s each on 32 vCPUs (AMD EPYC).", "r²SCAN+rVV10 single point, with a search for lower electronic states, 5 runs (112 to 190 atoms): 327 to 690 s each on 32 vCPUs (AMD EPYC).", "anneals by molecular dynamics, and relaxations with a learned potential, and not DFT, 3 runs (138 to 190 atoms): 139 to 174 s each on one shared H100.", "r²SCAN+rVV10 start of a relaxation, with the learned potential PET-OMat choosing the steps, 15 runs (138 to 190 atoms): 446 to 1,404 s each on 32 vCPUs (AMD EPYC, Intel Xeon).", "r²SCAN+rVV10 relaxation of a molecule in the DFT code, with the learned potential PET-MAD choosing the steps, 2 runs (2 to 27 atoms): 13 to 38 s each on 8 vCPUs (AMD EPYC).", "r²SCAN+rVV10 single point of a molecule in the DFT code, with a search for lower electronic states, 2 runs (2 to 27 atoms): 14 to 45 s each on 8 vCPUs (AMD EPYC).", "rev-vdW-DF2 single point, with a search for lower electronic states, 4 runs (112 to 164 atoms): 188 to 1,066 s each on 32 vCPUs (AMD EPYC, Intel Xeon).", "optB88-vdW single point, with a search for lower electronic states, 4 runs (112 to 164 atoms): 324 to 847 s each on 32 vCPUs (Intel Xeon).", "RPBE single point, with a search for lower electronic states, 4 runs (112 to 164 atoms): 161 to 292 s each on 32 vCPUs (AMD EPYC).", "rev-vdW-DF2 single point of a molecule in the DFT code, with a search for lower electronic states, 2 runs (2 to 27 atoms): 14 to 41 s each on 8 vCPUs (AMD EPYC).", "optB88-vdW single point of a molecule in the DFT code, with a search for lower electronic states, 2 runs (2 to 27 atoms): 14 to 44 s each on 8 vCPUs (AMD EPYC).", "RPBE single point of a molecule in the DFT code, with a search for lower electronic states, 2 runs (2 to 27 atoms): 7 to 24 s each on 8 vCPUs (AMD EPYC).", "r²SCAN+rVV10 single point, with a search for lower electronic states, 2 runs (112 to 138 atoms): 517 to 584 s each on 60 vCPUs (AMD EPYC, Intel Xeon)."]}